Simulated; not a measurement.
{"material": "amorphous Y₀.₉Si₀.₁O₁.₅₅ on GaSb", "family": "amorphous insulators on silicon, germanium and other cubic channels", "design": {"channel": "GaSb", "host": "Y", "guest": "Si", "share": 0.1, "nitrogen": 0}, "what": "one cell of amorphous Y₀.₉Si₀.₁O₁.₅₅", "formula": "Y36O62Si4", "method": "Quenched from the melt with the learned potential PET-MAD, which also gave the vibrations, and relaxed with its cell in r²SCAN (our DFT code). The gap with vibrations is from one snapshot, so its difference from the gap at rest is noisy. A gap is at Γ. It passes over one filled level for every 20 anions, and up to as many empty ones that are spread over fewer than ten atoms. The optical permittivity is from r²SCAN in VASP.", "check_against_measurements": {"summary": "This method failed its check, against internal photoemission from one group on 12 channels and photoemission from seven groups on silicon. Between channels, a change in the insulator's conduction edge over the channel's valence edge was 0.68 eV off (root mean square), where 0.5 was allowed and predicting no change gives 0.70. A change of insulator was 0.69 eV off for electrons, against 0.64, and 0.87 for holes, against 0.92. Without silica, both were about twice as far off as predicting no change. Against internal photoemission, the conduction edges of insulators other than silica lay 0.5 eV too low on silicon, on average, and 0.5 eV too high on germanium. Barriers for holes were 0.7 eV too high on average, and Al₂O₃'s and HfO₂'s on silicon 0.9 to 2.3 eV too high. Nine of the alloy channels weren't compared, SiGe among them. The channel's gap, which the barrier for electrons subtracts, is unchecked, as are the density, the permittivity and the bonds.", "properties": {}}, "caveats": ["By our own rule, a cell is partly crystallised if its cations' strongest Bragg peak is over half a perfect crystal's. Glassy ones have 0.15 to 0.4 of it, and some lie between.", "The hybrid's gaps of these glasses can miss those of real films by about 2 eV either way. Silica's is 9.9 eV against a measured 8.9 (Afanas'ev and Stesmans, 2000)."], "quench_ps": 13.8, "partly_crystallised": false, "density_g_cm3": 4.717, "optical_permittivity_zz": 3.589, "gap_ev": {"r2scan": 4.309, "hse06": 5.275, "dielectric_dependent_pbe0": 6.263, "dielectric_dependent_pbe0_with_vibrations": 6.07}, "cations": {"Si": {"anions_around": 4.0, "median_bond_angstrom": 1.625}, "Y": {"anions_around": 6.139, "median_bond_angstrom": 2.283}}, "largest_force_left_ev_angstrom": 0.044, "structure_from_learned_potential": {"lattice_angstrom": [[11.466, 0.0, 0.0], [0.0, 11.466, 0.0], [0.0, 0.0, 11.466]], "sites_fractional": [["O", 0.7492, 0.3662, 0.6674], ["Y", 0.6778, 0.4912, 0.3524], ["Y", 0.5895, 0.6792, 0.608], ["Y", 0.8539, 0.5239, 0.6161], ["O", 0.9897, 0.22, 0.8478], ["O", 0.9874, 0.6376, 0.6811], ["O", 0.428, 0.8322, 0.6484], ["Y", 0.8069, 0.2643, 0.2112], ["Y", 0.8565, 0.212, 0.724], ["Y", 0.9772, 0.8188, 0.7363], ["O", 0.494, 0.5472, 0.699], ["O", 0.0076, 0.5924, 0.3963], ["Y", 0.1261, 0.4592, 0.4949], ["Y", 0.1255, 0.5622, 0.7946], ["O", 0.2531, 0.4838, 0.3447], ["O", 0.2647, 0.7408, 0.3546], ["O", 0.6685, 0.4004, 0.1732], ["O", 0.0722, 0.3454, 0.3414], ["Y", 0.0387, 0.3102, 0.0044], ["O", 0.6526, 0.1572, 0.1796], ["Y", 0.2873, 0.0829, 0.0251], ["Si", 0.7229, 0.7188, 0.8304], ["O", 0.8493, 0.7605, 0.8773], ["O", 0.9836, 0.5026, 0.9239], ["O", 0.6889, 0.9302, 0.0304], ["Y", 0.5131, 0.8579, 0.0152], ["O", 0.1173, 0.7644, 0.8495], ["Y", 0.103, 0.81, 0.0337], ["O", 0.5519, 0.4258, 0.4643], ["Y", 0.5929, 0.7778, 0.3328], ["O", 0.7844, 0.587, 0.0359], ["O", 0.2552, 0.3134, 0.5558], ["Y", 0.6019, 0.5526, 0.0681], ["O", 0.9153, 0.1288, 0.3184], ["O", 0.1494, 0.1856, 0.1158], ["O", 0.6285, 0.7156, 0.9386], ["O", 0.9455, 0.9213, 0.0573], ["Y", 0.0215, 0.0503, 0.187], ["O", 0.6796, 0.8081, 0.7287], ["O", 0.1623, 0.8701, 0.6208], ["O", 0.4346, 0.9901, 0.9063], ["Y", 0.0627, 0.9849, 0.5003], ["Y", 0.3364, 0.1455, 0.5164], ["O", 0.4987, 0.1826, 0.4256], ["Y", 0.8086, 0.7891, 0.0758], ["O", 0.48, 0.8871, 0.2163], ["Si", 0.9168, 0.5445, 0.0404], ["O", 0.2218, 0.6645, 0.1214], ["O", 0.7242, 0.5933, 0.7588], ["Si", 0.4951, 0.9267, 0.5645], ["O", 0.8598, 0.0022, 0.7724], ["O", 0.3192, 0.0902, 0.6952], ["Y", 0.9456, 0.2478, 0.4573], ["O", 0.9051, 0.8696, 0.5509], ["O", 0.5015, 0.2985, 0.676], ["O", 0.6883, 0.179, 0.8489], ["O", 0.771, 0.7852, 0.267], ["O", 0.3928, 0.1508, 0.1877], ["O", 0.7844, 0.1403, 0.5589], ["Y", 0.2683, 0.9156, 0.299], ["O", 0.1925, 0.9474, 0.1327], ["O", 0.5531, 0.0357, 0.6335], ["O", 0.0451, 0.8888, 0.3324], ["O", 0.1836, 0.3677, 0.8457], ["O", 0.9833, 0.3861, 0.5971], ["Y", 0.4003, 0.4429, 0.576], ["Y", 0.277, 0.9141, 0.7865], ["Y", 0.1532, 0.2, 0.7468], ["Y", 0.75, 0.9645, 0.6233], ["O", 0.4039, 0.4086, 0.1624], ["O", 0.4628, 0.6657, 0.4577], ["Y", 0.9134, 0.7566, 0.3929], ["Y", 0.2478, 0.3011, 0.2437], ["O", 0.3121, 0.8111, 0.9656], ["Y", 0.3751, 0.5994, 0.2686], ["O", 0.6123, 0.8647, 0.506], ["Y", 0.6092, 0.4248, 0.7812], ["O", 0.904, 0.1754, 0.0744], ["O", 0.9319, 0.4346, 0.1328], ["Y", 0.529, 0.28, 0.0968], ["Y", 0.5283, 0.0682, 0.283], ["O", 0.1761, 0.0424, 0.8751], ["Y", 0.0868, 0.5308, 0.2292], ["O", 0.4396, 0.6629, 0.0733], ["O", 0.2042, 0.0734, 0.3946], ["O", 0.5735, 0.6149, 0.2485], ["O", 0.7426, 0.6274, 0.4855], ["O", 0.3978, 0.2279, 0.9481], ["O", 0.2876, 0.5865, 0.9087], ["Y", 0.2904, 0.7337, 0.538], ["O", 0.2377, 0.5681, 0.6163], ["O", 0.1782, 0.4134, 0.1027], ["O", 0.4102, 0.9555, 0.4541], ["Y", 0.4963, 0.1389, 0.7985], ["Y", 0.6372, 0.2625, 0.5278], ["Si", 0.3138, 0.6779, 0.0119], ["O", 0.7819, 0.3371, 0.3975], ["O", 0.0309, 0.1425, 0.6043], ["Y", 0.3236, 0.4075, 0.9701], ["O", 0.5325, 0.4224, 0.9533], ["O", 0.9813, 0.6597, 0.103], ["Y", 0.8088, 0.0564, 0.9532]]}, "structure_after_r2scan": {"lattice_angstrom": [[11.526, -0.092, 0.168], [-0.092, 11.653, 0.147], [0.168, 0.147, 11.288]], "sites_fractional": [["O", 0.7441, 0.3572, 0.6742], ["Y", 0.6588, 0.4745, 0.3472], ["Y", 0.5758, 0.6728, 0.6283], ["Y", 0.8374, 0.5194, 0.6244], ["O", 0.0126, 0.2291, 0.8309], ["O", 0.9904, 0.6256, 0.6635], ["O", 0.433, 0.8186, 0.6622], ["Y", 0.816, 0.2834, 0.1983], ["Y", 0.8738, 0.2149, 0.7165], ["Y", 0.9908, 0.7956, 0.7255], ["O", 0.4907, 0.5191, 0.6869], ["O", 0.0158, 0.6187, 0.3876], ["Y", 0.1092, 0.4924, 0.4957], ["Y", 0.1364, 0.5605, 0.7972], ["O", 0.2636, 0.5048, 0.3547], ["O", 0.265, 0.7752, 0.3601], ["O", 0.66, 0.3976, 0.1652], ["O", 0.0665, 0.3745, 0.3461], ["Y", 0.044, 0.3169, 0.9929], ["O", 0.6801, 0.1592, 0.1503], ["Y", 0.2853, 0.0796, 0.0246], ["Si", 0.7226, 0.7216, 0.8342], ["O", 0.8505, 0.7671, 0.8693], ["O", 0.9786, 0.5035, 0.9144], ["O", 0.675, 0.9352, 0.072], ["Y", 0.5019, 0.8601, 0.0311], ["O", 0.1262, 0.7492, 0.8446], ["Y", 0.1106, 0.8294, 0.0265], ["O", 0.5289, 0.3854, 0.4394], ["Y", 0.6177, 0.7504, 0.3533], ["O", 0.7848, 0.5934, 0.0333], ["O", 0.2607, 0.3139, 0.551], ["Y", 0.6014, 0.5548, 0.0626], ["O", 0.9225, 0.1569, 0.3001], ["O", 0.1519, 0.1898, 0.113], ["O", 0.6331, 0.7329, 0.95], ["O", 0.9432, 0.9222, 0.0667], ["Y", 0.0213, 0.0539, 0.1807], ["O", 0.6794, 0.8051, 0.7273], ["O", 0.1604, 0.8691, 0.6247], ["O", 0.4275, 0.9818, 0.903], ["Y", 0.0872, 0.0011, 0.505], ["Y", 0.3708, 0.1531, 0.516], ["O", 0.5393, 0.1315, 0.4044], ["Y", 0.809, 0.7937, 0.0766], ["O", 0.4916, 0.848, 0.2451], ["Si", 0.9163, 0.5512, 0.0333], ["O", 0.2194, 0.6692, 0.1292], ["O", 0.7124, 0.5934, 0.7726], ["Si", 0.4938, 0.9198, 0.5737], ["O", 0.8045, 0.0485, 0.7908], ["O", 0.3026, 0.0939, 0.6954], ["Y", 0.9446, 0.2582, 0.4503], ["O", 0.9128, 0.8822, 0.565], ["O", 0.5011, 0.2692, 0.6575], ["O", 0.6342, 0.2081, 0.8989], ["O", 0.7857, 0.792, 0.275], ["O", 0.4335, 0.0545, 0.1541], ["O", 0.7934, 0.1402, 0.5545], ["Y", 0.3107, 0.9471, 0.2939], ["O", 0.1941, 0.9499, 0.1488], ["O", 0.5501, 0.027, 0.6419], ["O", 0.0343, 0.9264, 0.3427], ["O", 0.1895, 0.378, 0.8427], ["O", 0.974, 0.3899, 0.5949], ["Y", 0.3888, 0.4585, 0.5419], ["Y", 0.2759, 0.9072, 0.7908], ["Y", 0.1682, 0.234, 0.716], ["Y", 0.7498, 0.9683, 0.6321], ["O", 0.3849, 0.3291, 0.1592], ["O", 0.4544, 0.6548, 0.4679], ["Y", 0.9298, 0.7821, 0.3957], ["Y", 0.2266, 0.2998, 0.259], ["O", 0.316, 0.8019, 0.9652], ["Y", 0.3703, 0.6439, 0.2779], ["O", 0.6076, 0.8656, 0.5057], ["Y", 0.5896, 0.3931, 0.7793], ["O", 0.9052, 0.1898, 0.0567], ["O", 0.9298, 0.4425, 0.1292], ["Y", 0.5397, 0.2646, 0.0743], ["Y", 0.5888, 0.0294, 0.2523], ["O", 0.165, 0.9865, 0.911], ["Y", 0.0863, 0.5416, 0.2199], ["O", 0.4353, 0.6555, 0.0774], ["O", 0.2326, 0.1049, 0.3865], ["O", 0.5716, 0.6086, 0.2479], ["O", 0.7146, 0.6131, 0.4913], ["O", 0.3822, 0.2246, 0.9309], ["O", 0.2883, 0.5785, 0.9172], ["Y", 0.2901, 0.7478, 0.5415], ["O", 0.2348, 0.5762, 0.6155], ["O", 0.1727, 0.4186, 0.1071], ["O", 0.3887, 0.9506, 0.4869], ["Y", 0.4849, 0.1304, 0.799], ["Y", 0.6415, 0.2445, 0.5162], ["Si", 0.311, 0.6714, 0.0154], ["O", 0.7798, 0.3399, 0.3929], ["O", 0.0333, 0.1531, 0.5952], ["Y", 0.3226, 0.3978, 0.9813], ["O", 0.5197, 0.4283, 0.9575], ["O", 0.9838, 0.6632, 0.09], ["Y", 0.7693, 0.0831, 0.9805]]}, "run_times": ["r²SCAN and HSE06 on the channel's crystal in our DFT code (8 atoms): 64 s on 16 vCPUs (AMD EPYC).", "melt, quench and vibrations of the glass with PET-MAD, 6 runs (102 atoms): 940 to 2,115 s each on 4 vCPUs (AMD EPYC, Intel Xeon).", "r²SCAN relaxation of the glass in our DFT code, 6 runs (102 atoms): 167 to 469 s each on 16 vCPUs (AMD EPYC, Intel Xeon).", "levels of the glass in our DFT code, once with HSE06 and twice with dielectric-dependent PBE0, 6 runs (102 atoms): 212 to 444 s each on 16 vCPUs (AMD EPYC, Intel Xeon).", "melt and quench of the insulator on the channel with PET-MAD, 10 runs (253 atoms): 1,223 to 1,869 s each on 16 vCPUs (AMD EPYC).", "r²SCAN relaxation of the stack in our DFT code, 10 runs (253 atoms): 307 to 991 s each on 16 vCPUs (AMD EPYC, Intel Xeon)."]}